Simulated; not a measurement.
{"formula": "BaBi2Al2O7", "space_group": "R32", "property": "electronic permittivity and Born charges", "method": {"name": "HSE06 perturbation theory, with the ions held, on the structure from r²SCAN", "program": "dft", "known_error": "In our tests of HSE06 on 19 crystals without moments, the electronic permittivity was typically 2% from the measured one, and at worst 35% too low."}, "notes": ["The indices and the reflectance, at normal incidence, hold well below the gap and above the vibrations, and the polarisability is by Clausius and Mossotti's relation. A single permittivity is a mean over directions, and the single index and the reflectance follow from the mean electronic permittivity. The principal indices are listed lowest first, and the birefringence is their spread.", "Tensors have x along a and y in the plane of a and b, and a Born tensor is that of the atom at its site's listed position, with a row for each direction of the field. An element's sites are numbered in the structure's order.", "The structure's stability wasn't tested in HSE06.", "The values leave out spin–orbit coupling.", "The remaining notes are on the crystal's structure and ground state.", "With spin–orbit coupling a gap in r²SCAN is usually too narrow, so it needn't be nearer the real one than the gap without."], "structure": {"cell": {"a": 5.523, "c": 24.166}, "sites": [["Ba", "3a", 0, 0, 0], ["Bi", "6c", 0, 0, 0.2168], ["Al", "6c", 0, 0, 0.4281], ["O", "3b", 0, 0, 0.5], ["O", "18f", 0.0088, 0.3967, 0.0703]], "relaxed_in": "r²SCAN", "starting_structure": "a calculated one from the Open Quantum Materials Database"}, "values": {"electronic_permittivity": 3.25, "refractive_index": 1.8, "principal_refractive_indices": [1.724, 1.84, 1.84], "birefringence": 0.116, "reflectance_below_the_gap": 0.082, "electronic_polarisability_Å3_per_formula_unit": 21.8, "electronic_permittivity_tensor": [[3.39, 0, 0], [0, 3.39, 0], [0, 0, 2.97]], "born_charges_e": [{"site": "Ba", "mean": 2.81, "tensor": [[2.56, 0, 0], [0, 2.56, 0], [0, 0, 3.31]]}, {"site": "Bi", "mean": 2.77, "tensor": [[3.11, 0.02, 0], [-0.02, 3.11, 0], [0, 0, 2.1]]}, {"site": "Al", "mean": 2.58, "tensor": [[2.89, 0.42, 0], [-0.42, 2.89, 0], [0, 0, 1.97]]}, {"site": "O1", "mean": -1.97, "tensor": [[-1.85, 0, 0], [0, -1.85, 0], [0, 0, -2.2]]}, {"site": "O2", "mean": -1.93, "tensor": [[-2.59, -0.55, 0.67], [-0.35, -1.65, -0.11], [0.41, -0.22, -1.54]]}]}, "ground_state": {"method": "r²SCAN", "program": "dft", "energy_above_hull_meV_per_atom": 45, "magnetic_order": "none"}, "notes_on_the_results": {"notes": ["The remaining notes are on the crystal's structure and ground state.", "Without spin–orbit coupling, a wide gap in r²SCAN of an oxide of Bi is typically within about 10% of the measured edge of absorption."]}, "run_times": {"this_property": ["HSE06 single point (12 atoms, 16 k-points): 13 s on 16 vCPUs (Intel Xeon).", "HSE06 DFPT permittivity and Born charges with their ground state (12 atoms, 16 k-points, further k-points of its own for the field's response): 52 s on 16 vCPUs (Intel Xeon).", "Together these used 17 vCPU-minutes."]}}